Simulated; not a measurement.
{"formula": "KGe2Cl5", "space_group": "I4/mcm", "property": "refractive index and optical absorption", "method": {"name": "r²SCAN+rVV10 by independent particles, moved to HSE06's gap, without excitons, local fields, phonons or spin–orbit coupling", "program": "dft", "known_error": "In our tests on 54 crystals with direct gaps over 1.2 eV, it missed the refractive index measured below the gap by 3% on average, while Abbe numbers were about a quarter too high, and absorption near the edge was often only half the measured."}, "notes": ["The onsets share the error of HSE06's gap. In our tests on 31 oxides and halides of Zn, Cd, Ga, In, Ge, Sn or Sb, HSE06's gap was nearly always narrower than the measured one, by 0.55 eV on average.", "Coordinates of k are in the reciprocal axes of the conventional cell.", "The remaining notes are on the crystal's structure and ground state.", "The gap of a halide in r²SCAN+rVV10 is typically 25 to 35% too narrow, by our tests."], "structure": {"cell": {"a": 7.831, "c": 13.261}, "sites": [["K", "4a", 0, 0, 0.25], ["Ge", "8h", 0.2028, 0.7028, 0], ["Cl", "4c", 0, 0, 0], ["Cl", "16l", 0.1609, 0.6609, 0.3658]], "relaxed_in": "r²SCAN+rVV10", "starting_structure": "a calculated one from the Open Quantum Materials Database"}, "values": {"refractive_index_at_long_wavelengths": 2.01, "electronic_permittivity": 4.04, "refractive_index_at_589_nm": 2.09, "refractive_index_at_589_nm_by_polarisation": {"across c": 2.11, "along c": 2.03}, "birefringence_at_long_wavelengths": 0.047, "birefringence_at_589_nm": 0.081, "abbe_number": 17, "onset_of_direct_absorption_at_1_per_μm_eV": 3.62, "onset_above_band_gap_eV": 0.13, "onset_of_direct_absorption_at_10_per_μm_eV": 3.8, "direct_absorption_at_589_nm_per_μm": 0, "efficiency_of_an_ideal_solar_cell_0.5_μm_thick_by_direct_absorption_percent": 0.8}, "ground_state": {"method": "r²SCAN+rVV10", "program": "dft", "energy_above_hull_meV_per_atom": 8, "magnetic_order": "none"}, "notes_on_the_results": {"notes": ["Every transition is moved up by 0.67 eV, which makes the least direct gap 3.62 eV, as in HSE06. The band gap in HSE06 is 3.49 eV, and without phonons nothing is absorbed between the two.", "The transition across r²SCAN+rVV10's least direct gap, at the zone-boundary point k = (0, 0, 1), is allowed: its Kane energy 2|p|²/m is 2.36 eV, as a mean over polarisations (3.5 across c and 0.00 along c). That is summed over the 2 transitions within about 0.03 eV of the lowest.", "Some polarisation reaches 1 per μm at 3.62 eV, and at 4.77 eV all of them do, a spread of 1.14 eV. By axis, it is first reached at 3.62 eV across c and 4.77 eV along c.", "Up to 11 eV, the mean ε₂, smoothed by 0.1 eV, has peaks of 2.4 at 4.0 eV and 7.1 at 6.6 eV."]}, "run_times": {"this_property": ["HSE06 single point with band energies (16 atoms, 3×3×3 k-mesh, bands at 5 k-points): 21 s on 16 vCPUs (Intel Xeon).", "r²SCAN+rVV10 single point with independent-particle optics (16 atoms, 75 k-points, 146 bands, k·p interpolation between the k-points): 46 s on 4 vCPUs (Intel Xeon).", "r²SCAN+rVV10 single point with independent-particle optics (16 atoms, 75 k-points, 1 k-point for the optics, 33 empty bands): 23 s on 4 vCPUs (Intel Xeon).", "Together these used 10 vCPU-minutes."]}}